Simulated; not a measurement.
{"formula": "Na3Li2IO6", "space_group": "C2/m", "property": "spin–orbit splittings at the band edges", "method": {"name": "r²SCAN with spin–orbit coupling", "program": "dft", "known_error": "In our tests on 11 semiconductors with no atom heavier than tellurium, r²SCAN's split-off energies were typically 5% under the measured ones (in Carrier and Wei, arXiv:cond-mat/0403409), while its gaps are usually too narrow, and its spin splittings have had only one test against measurement (Sakano et al., arXiv:1205.3005)."}, "notes": ["The bands, and so the gap, were made self-consistent with spin–orbit coupling, with no atom moved.", "The crystal has an inversion, which with time reversal keeps every level twofold, so no band's spins are split.", "Coordinates of k are in the reciprocal axes of the conventional cell.", "The remaining notes are on the crystal's structure and ground state.", "The gap in r²SCAN is typically 20 to 30% too narrow, by our tests."], "values": {"r²SCAN_gap_without_the_coupling_eV": 3.05, "r²SCAN_gap_with_the_coupling_eV": 3.06, "valence_top_at": "zone-boundary point k = (0, 1, 0.5)", "conduction_bottom_at": "Γ", "valence_spin_splitting_meV": 0, "valence_spin_splitting_coefficient_α_eV_Å": 0, "conduction_spin_splitting_meV": 0, "conduction_spin_splitting_coefficient_α_eV_Å": 0}, "structure": {"cell": {"a": 5.582, "b": 9.985, "c": 5.196, "beta": 105.48}, "sites": [["Na", "2a", 0, 0, 0], ["Na", "4h", 0, 0.172, 0.5], ["Li", "4g", 0, 0.3727, 0], ["I", "2d", 0, 0.5, 0.5], ["O", "4i", 0.2841, 0, 0.7267], ["O", "8j", 0.1889, 0.3659, 0.7222]], "relaxed_in": "r²SCAN", "starting_structure": "a calculated one, made by putting other elements into a structure from the Materials Project or the Crystallography Open Database and relaxing it with the learned potential PET-OMat"}, "ground_state": {"method": "r²SCAN", "program": "dft", "energy_above_hull_meV_per_atom": 13, "magnetic_order": "none"}, "notes_on_the_results": {"notes": ["Without the coupling, neither edge is a threefold level that lies clear of the other bands, so no split-off energy is given.", "The remaining notes are on the crystal's structure and ground state.", "Another structure of this formula, one from Alexandria in space group C2/m too but with its atoms arranged differently, lies 9 meV per atom below the crystal."]}, "run_times": {"this_property": ["r²SCAN+SOC single point with band energies (12 atoms, 80 k-points, with a search for the band edges over many further k-points): 11 s on 16 vCPUs (Intel Xeon)."]}}